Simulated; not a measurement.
{"formula": "LaCuPI", "space_group": "R-3m", "property": "spin–orbit splittings at the band edges", "method": {"name": "r²SCAN with spin–orbit coupling", "program": "dft", "known_error": "In our tests on 11 semiconductors with no atom heavier than tellurium, r²SCAN's split-off energies were typically 5% under the measured ones (in Carrier and Wei, arXiv:cond-mat/0403409), while its gaps are usually too narrow, and its spin splittings have had only one test against measurement (Sakano et al., arXiv:1205.3005)."}, "notes": ["The bands, and so the gap, were made self-consistent with spin–orbit coupling, with no atom moved.", "The crystal has an inversion, which with time reversal keeps every level twofold, so no band's spins are split.", "Coordinates of k are in the reciprocal axes of the conventional cell.", "The remaining notes are on the crystal's structure and ground state.", "r²SCAN+rVV10 puts Cu's and Ag's filled d levels too high, so such a compound's gap is typically 0.6 to 1.1 eV too narrow, and can close."], "values": {"r²SCAN_gap_without_the_coupling_eV": 1.02, "r²SCAN_gap_with_the_coupling_eV": 0.99, "valence_top_at": "Γ", "conduction_bottom_at": "zone-boundary point k = (0.5, 0, 0.5)", "valence_spin_splitting_meV": 0, "valence_spin_splitting_coefficient_α_eV_Å": 0, "conduction_spin_splitting_meV": 0, "conduction_spin_splitting_coefficient_α_eV_Å": 0}, "structure": {"cell": {"a": 4.157, "c": 42.266}, "sites": [["La", "6c", 0, 0, 0.0729], ["Cu", "6c", 0, 0, 0.3127], ["P", "6c", 0, 0, 0.3685], ["I", "6c", 0, 0, 0.2076]], "relaxed_in": "r²SCAN+rVV10", "starting_structure": "a calculated one from the Alexandria database"}, "ground_state": {"method": "r²SCAN+rVV10", "program": "dft", "energy_above_hull_meV_per_atom": 33, "magnetic_order": "none"}, "notes_on_the_results": {"notes": ["Without the coupling, the valence edge at Γ has three levels within 70 meV. With it, the second pair of levels there lies 36 meV lower than the first, and the third 90 meV lower. The closest fit to one threefold level has a split-off energy of 44 meV, with the reverse of the coupling's sign in p orbitals. That doesn't count as a value, since unrelated levels can fit so small an energy by chance.", "Without the coupling, the conduction edge isn't a threefold level that lies clear of the other bands, so it gets no split-off energy."]}, "run_times": {"this_property": ["r²SCAN single point, 2 runs (8 atoms): 7 s (64 k-points) and 10 s (196 k-points) on 4 vCPUs (Intel Xeon).", "r²SCAN single point with band energies, 2 runs (8 atoms, 64 k-points): 7 s (bands at 39 k-points) and 30 s (bands at 42 k-points) on 4 vCPUs (Intel Xeon).", "r²SCAN+SOC single point with band energies (8 atoms, 64 k-points, with a search for the band edges over many further k-points): 8 s on 16 vCPUs (AMD EPYC).", "Together these used 5.7 vCPU-minutes."]}}